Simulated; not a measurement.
{"formula": "Mn5Al2B2", "space_group": "Cmce", "property": "magnetic ground state among collinear orders", "method": {"name": "r²SCAN", "program": "dft", "known_error": "On metals of V to Ni other than oxides and halides in our tests, it told rightly whether a magnet has a net moment or is an antiferromagnet in 82 of 96, made strong magnets' net moments 14% too large on average, and gave moments to 13 of 22 that have no magnetic order. Its competing phases and elements may have used one too. Put on one zero, their energies agreed within 0.13 meV per atom in nine of ten, but about one magnetic run in fifty ended in another state."}, "notes": ["The moments are spins alone, and a site's is that within a sphere whose radius is about 0.4 of its atom's shortest bond.", "A label such as Mn1 counts that element's sites, in the structure's order.", "Plain r²SCAN's moments in the antiferromagnetic metals that we tested were about right where the measured ones are large, but 1 to 2 μB too high where those are about 2 μB or less. Plain r²SCAN also gives moments, small or large, to many metals that have no magnetic order."], "caution": "Some of these results are doubtful; see the notes after them.", "structure": {"cell": {"a": 13.573, "b": 5.518, "c": 5.483}, "sites": [["Mn", "4a", 0, 0, 0], ["Mn", "16g", 0.1067, 0.1779, 0.3181], ["Al", "8d", 0.2335, 0, 0], ["B", "8f", 0, 0.1139, 0.6157]], "relaxed_in": "r²SCAN", "starting_structure": "a calculated one from the Alexandria database"}, "values": {"magnetic_order": "antiferromagnetic", "kind_of_order_is_decided_in_this_method": true, "net_moment_μB_per_formula_unit": 0.0, "site_moments_μB": {"Mn1": [1.09, -1.09], "Mn2": [2.66, -2.66], "Al": [0.05, -0.05], "B": [0.04, -0.04]}, "list_of_orders": [{"order": "the ground state's order (spins opposed in none of the Mn1–Mn2 pairs at 2.44 Å, all at 2.49 Å, none of the Mn2–Mn2 pairs at 2.78 Å, all at 2.82 Å, none at 3.98 Å and all at 4.02 Å)", "energy_meV_per_magnetic_atom": -49}, {"order": "parallel spins", "energy_meV_per_magnetic_atom": 0}, {"order": "spins opposed in half of the Mn1–Mn2 pairs at 2.44 Å, half at 2.49 Å, none of the Mn2–Mn2 pairs at 2.78 Å, all at 2.82 Å, none at 3.98 Å and none at 4.02 Å", "energy_meV_per_magnetic_atom": 2.2}, {"order": "spins opposed in all of the Mn1–Mn2 pairs at 2.44 Å, all at 2.49 Å, none of the Mn2–Mn2 pairs at 2.78 Å, none at 2.82 Å, all at 3.98 Å and none at 4.02 Å", "energy_meV_per_magnetic_atom": 63}]}, "ground_state": {"method": "r²SCAN", "program": "dft", "energy_above_hull_meV_per_atom": 108}, "notes_on_the_results": {"notes": ["By their coarse meshes of k-points, the list's energies can be several meV off.", "Spins are parallel out to 2.47 Å, and opposed in all of the Mn1–Mn2 pairs at 2.50 Å and in none of the Mn2–Mn2 pairs at 2.80 Å.", "This is the lowest state found from 21 collinear starts. The list's distances and energies, per Mn, are from rougher runs with fewer k-points, on the structure relaxed from parallel spins. With the two compared states relaxed and with the full k-points, this state lies 55 meV per Mn below parallel spins. The list leaves out further states, from +17.6 up."]}}